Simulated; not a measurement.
{"formula": "C5H12MnN2O9", "space_group": "P-1", "property": "magnetic ordering temperature, exchange couplings and magnons", "method": {"name": "r²SCAN+U+rVV10 (U = 1.7 eV on Mn) fit to collinear orders' energies, with a classical Monte Carlo", "program": "The DFT code and UppASD 6.0.2", "known_error": "On oxides and fluorides with a U it was mostly too low, and came within a quarter of the measured ordering temperature for 7 of 9 in our first test but only 1 of 11 in a second, where it gave 0.1 to 2 times the measured one, and it was far too high for a ferromagnetic iodide."}, "notes": ["These values belong to the calculated collinear order, which may well not be the real one, and another order would have others.", "The couplings are from the energies of collinear orders, with the relaxed crystal held. 19 runs were made, in cells of up to 116 atoms. The k-meshes have 12 to 24 points.", "The model leaves out anisotropy, which can hold a collinear order against a small gain.", "The Curie–Weiss temperature is much rougher than an ordering temperature, and can have the wrong sign where couplings compete.", "A coupling's neighbours are the number of such pairs that an atom of its first site has, on average.", "With the same couplings, quantum spins S would have mean-field and Curie–Weiss temperatures (S + 1)/S times as large as these classical ones.", "With a U the couplings and magnons may still be too strong. Classical spins order too low, which can hide that in the temperature.", "An element's sites are numbered as they come in the structure.", "The remaining notes are on the crystal's structure and ground state.", "In our tests on oxides of divalent Mn or Ni, the gap in r²SCAN with a U was mostly too narrow, by up to 1.8 eV.", "r²SCAN+U+rVV10 can choose the wrong magnetic order, or give one to a crystal that really has none."], "caution": "Some of these results are doubtful; see the notes after them.", "structure": {"cell": {"a": 7.214, "b": 7.044, "c": 11.92, "alpha": 104.99, "beta": 92.92, "gamma": 112.78}, "sites": [["N", "2i", 0.2004, 0.2746, 0.6711], ["N", "2i", 0.2369, 0.3182, 0.5712], ["H", "2i", 0.0762, 0.7269, 0.8138], ["H", "2i", 0.1478, 0.6848, 0.9294], ["H", "2i", 0.2621, 0.8564, 0.4535], ["H", "2i", 0.2437, 0.4262, 0.9364], ["H", "2i", 0.3229, 0.2937, 0.729], ["H", "2i", 0.3453, 0.5861, 0.0615], ["H", "2i", 0.3502, 0.0991, 0.1281], ["H", "2i", 0.3297, 0.5198, 0.2403], ["H", "2i", 0.3258, 0.7714, 0.6172], ["H", "2i", 0.3752, 0.7514, 0.2344], ["H", "2i", 0.4523, 0.2645, 0.0556], ["H", "2i", 0.4363, 0.1096, 0.3475], ["Mn", "1a", 0, 0, 0], ["Mn", "1h", 0.5, 0.5, 0.5], ["C", "2i", -0.0013, 0.1999, 0.6765], ["C", "2i", 0.0557, 0.2719, 0.5091], ["C", "2i", 0.0569, 0.3081, 0.3914], ["C", "2i", 0.0795, 0.8651, 0.2215], ["C", "2i", 0.1006, 0.8046, 0.4276], ["O", "2i", 0.0496, 0.1517, 0.8602], ["O", "2i", 0.0475, 0.7231, 0.8934], ["O", "2i", 0.1096, 0.7423, 0.6717], ["O", "2i", 0.231, 0.3879, 0.3624], ["O", "2i", 0.2697, 0.9343, 0.223], ["O", "2i", 0.3181, 0.5796, 0.9785], ["O", "2i", 0.3232, 0.1726, 0.0744], ["O", "2i", 0.4229, 0.6364, 0.2137], ["O", "2i", 0.4544, 0.7882, 0.5865]], "relaxed_in": "r²SCAN+U+rVV10 (U = 1.7 eV on Mn)", "starting_structure": "a measured one from the Crystallography Open Database"}, "values": {"curie_temperature_K": null, "mean_field_temperature_K": null, "curie_weiss_temperature_K": -0.76, "model_keeps_the_order": false, "magnon_bandwidth_meV": null, "mean_spins_with_what_they_induce_μB": {"Mn1": 5.0, "Mn2": 5.0}, "chief_couplings": [{"pair": "Mn1–Mn2", "distance_Å": 6.17, "neighbours": 2, "spins": "opposed", "J_meV": 0.0}, {"pair": "Mn1–Mn2", "distance_Å": 7.88, "neighbours": 2, "spins": "opposed", "J_meV": 0.0}, {"pair": "Mn1–Mn2", "distance_Å": 8.01, "neighbours": 2, "spins": "opposed", "J_meV": -0.08}, {"pair": "Mn1–Mn2", "distance_Å": 8.91, "neighbours": 2, "spins": "opposed", "J_meV": 0.0}, {"pair": "Mn1–Mn1", "distance_Å": 7.04, "neighbours": 2, "spins": "parallel", "J_meV": 0.0}, {"pair": "Mn1–Mn1", "distance_Å": 7.21, "neighbours": 2, "spins": "parallel", "J_meV": 0.0}, {"pair": "Mn1–Mn1", "distance_Å": 7.89, "neighbours": 2, "spins": "parallel", "J_meV": 0.0}, {"pair": "Mn2–Mn2", "distance_Å": 7.04, "neighbours": 2, "spins": "parallel", "J_meV": 0.0}, {"pair": "Mn2–Mn2", "distance_Å": 7.21, "neighbours": 2, "spins": "parallel", "J_meV": -0.04}, {"pair": "Mn2–Mn2", "distance_Å": 7.89, "neighbours": 2, "spins": "parallel", "J_meV": 0.0}]}, "ground_state": {"method": "r²SCAN+U+rVV10", "program": "dft", "energy_above_hull_meV_per_atom": 111, "magnetic_order": "ferrimagnetic", "kind_of_order_is_decided_in_this_method": false}, "notes_on_the_results": {"notes": ["They are fitted to E = −Σ J e·e over pairs of unit vectors, so a positive J favours parallel spins. There are 10 couplings, out to 8.9 Å, which take in those of longer bonds. The fit misses the energies by 0.00 meV per spin, where those energies span 0.19 meV per spin.", "All of one atom's couplings add up to: Mn1 +0.15, Mn2 +0.09 meV. In such a sum each counts as positive where it favours this order. In the model, parallel spins lie 0.16 meV per spin above this order, with the structure held.", "Cooled in UppASD, the model ends in a spiral or canted state, 0.04 meV per spin below this order. That gain is 37.9% of the cooled state's energy. In that state the Mn1–Mn1 pairs at 7.04 Å that are parallel in this order have a mean cosine of −0.05, and the Mn2–Mn2 pairs at 7.21 Å that are parallel in this order have a mean cosine of −1.00.", "In a classical Monte Carlo (UppASD) the cooled state orders at 0.32 K, against 0.76 K in mean field. Since that state isn't the collinear order that was calculated, neither of its temperatures is given as a value. In one direction its order has next to no stiffness, since its layers or chains are hardly coupled or since couplings cancel, and a lone layer or chain of such spins never quite orders. So the Monte Carlo's figure is only an estimate: the temperature at which the order spreads across the finite sample that was simulated, or across one of its layers. Whether and where the real crystal orders would depend on its anisotropy and on quantum fluctuations, which are left out.", "The remaining notes are on the crystal's structure and ground state.", "Its volume ends 7% smaller than in the measured structure from which it began. The calculation leaves out thermal and zero-point expansion.", "The magnetic order is undecided, since the lowest states are too close to rank with confidence. Its opposed Mn moments are equal, as in an antiferromagnet, and it counts as ferrimagnetic only because no symmetry relates their sites."]}, "run_times": {"this_property": ["r²SCAN+U+rVV10 single point, 19 runs (spin-polarised): from 17 s (58 atoms, 24 k-points) to 32 s (116 atoms, 12 k-points) on 16 vCPUs (AMD EPYC), summing to 8.2 min.", "UppASD, classical Heisenberg Monte Carlo temperature scan with the model's ground state (2 spins and 14 couplings per cell, supercells of some thousands of spins): 92 s on 16 vCPUs (AMD EPYC).", "Together these used 2.6 vCPU-hours."]}}